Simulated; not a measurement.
{"material": "amorphous SiO₂/largely crystalline HfO₂ with an oxide layer of 75% Y and 25% W", "family": "dipole layers between amorphous silica and largely crystalline hafnia", "design": {"dopant": "Y", "codopant": "W", "share": 25}, "added_cations_1e14_per_cm2": {"W": 1.81, "Y": 5.44}, "method": "Learned potentials made this structure. NEP89 quenched the two films, and PET-MAD relaxed them, and then, with every mass set to 25 u, melted the middle of the stack at 5000 K, held it at 3200 K for 4.5 ps, cooled it to 1400 K in 9 ps and then to 100 K, and relaxed it. r²SCAN at 500 eV (PAW, Γ point, dipole correction) then relaxed it for up to 12 steps, towards 0.12 eV/Å. Atoms tagged 0 stayed where the potentials put them, and those tagged 2 moved as one body. The undoped stacks' and crystalline oxides' values were calculated beforehand in the DFT code, with the same PAW files. A threshold shift is the vacuum step of a blank, which is the same stack with a layer of HfO₂, less this stack's.", "check_against_measurements": "This method missed its check: for six elements, differences between mean shifts were 0.32 V off, where 0.25 was allowed and predicting no change gives 0.44. That supports a large change's direction, and not its size. The other quantities are unchecked. No measured shift was compared for W. Measured with Y alone, in other stacks: −0.14 V for 0.1 nm of its oxide, and −0.22 V for 0.7 nm (Zheng et al., IEEE Transactions on Electron Devices, 2022).", "limits": "There is no silicon channel, gate metal or fixed charge, and the layer was put at the interface by hand. The potentials have no explicit long-range electrostatics. PET-MAD's energies favour large dipoles more than r²SCAN's do, so it probably exaggerates differences between layers. The slab's free faces can set its gap. The melt's height is fixed by an assumed volume for each oxide, which the added thickness mostly repeats.", "note": "This is one small glass. Its step scatters from glass to glass by 0.6 to 1.2 V, depending on the layer, so only the mean of many is a prediction. A state's shares are as the DFT code divides it among the atoms, and another division would give other shares.", "zero_of_the_shifts": "The blank only adds HfO₂ to HfO₂, which should shift nothing, yet its vacuum step lies 0.26 ± 0.05 V from that of the stack with no layer, for an unknown cause. So the zero of these shifts is unsure by about that much, and those from the blank were mostly more negative than the measured ones.", "threshold_shift_of_all_cells_V": {"mean": -0.401, "standard_error": 0.072, "cells": 128, "mean_from_the_stack_with_no_layer": -0.137}, "r2SCAN": {"vacuum_step_hafnia_less_silica_eV": -1.57, "slab_gap_eV": 2.929, "highest_filled_state_shares": {"O": 0.95, "Si": 0.04, "Hf": 0.0, "Y": 0.02, "W": 0.0}, "lowest_empty_state_shares": {"O": 0.38, "Si": 0.01, "Hf": 0.04, "Y": 0.02, "W": 0.55}, "threshold_shift_V": -0.048, "largest_force_left_eV_per_angstrom": 0.074, "dopants": {"W": {"effective_coordination_number": 4.5, "oxygen_bond_angstrom": 1.841, "share_of_its_oxygens_on_Si": 0.4, "share_of_its_oxygens_on_Hf": 0.3}, "Y": {"effective_coordination_number": 5.63, "oxygen_bond_angstrom": 2.278, "share_of_its_oxygens_on_Si": 0.44, "share_of_its_oxygens_on_Hf": 0.56}}, "Si_O_Si_bridges": 40, "oxygens_on_one_Si": 16, "O_O_bonds": 0}, "structure_from_the_learned_potentials": {"cell_angstrom": [10.5, 10.5, 30.0], "elements": "O O O O O O Si Si O Si Si O Si Si O O O Si O O O O O Si O Si O O O O O O Si O O Si Si Si O Si O O O O Si O O O Si O O Si Si Si O Si O O O Si O Si O O O Si O O O Si O O O Hf O Hf O O Hf O O O O O Hf Hf O O O O O O Hf O Hf O O O O Hf O O O O O O Hf Hf Hf Hf O O Hf O O O Hf Hf O O O Hf O O O Hf Hf Hf O Hf O O O Hf Hf O O Hf O O O O O Hf O O Y Y O O O Y O Y O W O O Y O W O O O O Y O", "tags": "01001011010111000000111110000110010111011001010100001110001000111111111121122112221212221211211211112221111212112222212221212222212112111211211111111111111111111111111", "positions_angstrom": [[6.141, 8.973, 7.627], [9.826, 3.377, 12.584], [9.391, 1.949, 9.387], [10.166, 5.298, 6.581], [0.712, 7.738, 10.245], [6.963, 2.756, 8.739], [8.336, 3.199, 9.468], [8.431, 0.783, 12.984], [1.742, 6.793, 5.809], [4.332, 8.701, 10.806], [8.683, 5.002, 7.187], [8.922, 0.579, 11.461], [8.276, 3.525, 12.469], [1.571, 6.851, 16.494], [5.403, 3.307, 6.781], [3.148, 7.397, 7.985], [1.824, 9.548, 8.31], [3.17, 6.574, 6.581], [3.683, 3.306, 8.759], [4.172, 9.455, 9.376], [5.695, 9.023, 11.637], [7.584, 2.214, 13.211], [9.123, 6.755, 11.753], [3.501, 3.252, 10.407], [4.283, 7.087, 10.574], [0.199, 6.823, 6.331], [8.494, 9.266, 6.903], [4.538, 7.1, 5.852], [6.724, 8.22, 5.331], [1.956, 1.018, 12.832], [2.514, 4.918, 14.01], [7.877, 6.436, 6.965], [0.592, 8.653, 8.897], [4.59, 4.399, 10.948], [10.077, 9.801, 9.38], [9.042, 0.429, 9.856], [0.124, 7.488, 11.757], [6.356, 8.912, 13.102], [7.638, 0.006, 9.141], [7.63, 6.311, 12.216], [5.074, 8.191, 17.388], [3.407, 5.007, 6.832], [8.854, 4.558, 8.76], [1.246, 6.496, 12.443], [5.357, 8.448, 6.27], [0.02, 8.806, 12.644], [4.016, 9.436, 6.612], [1.87, 2.615, 15.289], [8.147, 7.855, 6.121], [7.968, 3.675, 6.501], [6.979, 1.038, 6.794], [7.304, 10.127, 7.614], [3.322, 0.656, 12.047], [5.211, 5.742, 10.272], [4.511, 0.732, 13.224], [4.506, 4.257, 7.748], [0.11, 7.644, 7.733], [5.345, 5.358, 8.661], [7.447, 10.05, 13.254], [3.329, 9.028, 8.06], [9.567, 7.525, 5.353], [6.842, 2.643, 7.129], [7.821, 3.521, 10.939], [9.547, 0.716, 14.136], [2.9, 5.906, 16.438], [10.433, 3.784, 19.608], [3.668, 7.248, 13.766], [1.913, 8.105, 17.476], [6.658, 6.133, 10.927], [2.25, 6.514, 13.717], [3.212, 9.559, 11.673], [3.851, 1.691, 10.919], [10.425, 3.501, 24.667], [3.553, 8.98, 18.485], [6.948, 10.375, 21.052], [10.423, 10.191, 23.141], [5.174, 9.073, 22.854], [6.928, 5.336, 21.044], [5.131, 6.394, 20.571], [5.173, 6.351, 22.655], [5.174, 3.821, 22.845], [6.921, 3.502, 24.664], [10.471, 0.141, 20.959], [8.673, 9.076, 22.849], [5.251, 0.955, 20.561], [6.923, 4.94, 23.135], [10.426, 6.307, 24.607], [10.421, 1.058, 24.618], [9.944, 0.824, 18.461], [1.672, 9.071, 22.85], [0.045, 4.942, 20.814], [1.23, 2.762, 19.751], [1.672, 7.599, 24.238], [8.469, 5.576, 18.951], [3.319, 3.964, 15.691], [8.674, 3.826, 22.852], [8.604, 8.865, 19.604], [1.393, 7.364, 14.925], [8.269, 9.083, 17.025], [6.897, 9.19, 18.474], [5.181, 1.1, 22.657], [8.673, 6.353, 22.652], [3.42, 8.747, 24.669], [7.45, 0.619, 18.544], [3.392, 5.187, 21.083], [6.533, 7.621, 19.886], [6.681, 3.481, 15.784], [1.673, 2.352, 24.243], [8.556, 6.93, 20.372], [5.173, 7.6, 24.241], [9.015, 2.997, 19.928], [7.651, 4.909, 13.088], [10.426, 4.938, 23.135], [3.424, 6.304, 24.61], [1.678, 6.348, 22.652], [10.422, 8.748, 24.665], [3.423, 10.185, 23.14], [1.833, 0.938, 20.553], [6.923, 6.308, 24.609], [6.924, 8.749, 24.667], [8.674, 1.106, 22.657], [3.328, 3.932, 19.322], [1.675, 3.819, 22.848], [1.898, 5.285, 18.976], [3.425, 3.498, 24.666], [3.424, 4.937, 23.136], [8.672, 7.603, 24.237], [5.175, 2.354, 24.24], [3.426, 1.056, 24.61], [8.613, 0.914, 20.184], [1.669, 1.099, 22.66], [5.04, 10.222, 18.962], [6.488, 3.319, 17.64], [6.924, 10.191, 23.142], [7.114, 4.023, 19.397], [2.065, 10.474, 18.742], [6.587, 2.433, 20.44], [8.674, 2.353, 24.244], [10.425, 4.669, 14.975], [3.623, 2.231, 20.328], [6.928, 1.059, 24.618], [3.144, 3.115, 17.527], [5.134, 4.922, 19.194], [1.676, 6.456, 20.49], [5.482, 9.189, 14.485], [2.105, 3.561, 11.086], [4.976, 7.059, 15.466], [1.332, 1.68, 17.262], [3.725, 0.102, 16.091], [10.44, 3.844, 17.928], [0.088, 7.524, 20.059], [10.403, 9.119, 18.264], [0.417, 10.388, 16.269], [1.311, 3.256, 13.059], [5.246, 4.91, 15.51], [9.538, 4.754, 16.441], [6.93, 7.386, 13.279], [3.432, 10.309, 21.084], [0.858, 9.999, 14.133], [3.44, 7.603, 19.965], [4.983, 0.617, 14.995], [6.621, 0.995, 15.696], [0.076, 6.352, 16.966], [4.778, 2.504, 15.15], [8.741, 2.976, 16.147], [8.727, 0.67, 16.494], [7.881, 5.335, 16.05]]}, "structure_after_r2SCAN": {"cell_angstrom": [10.5, 10.5, 30.0], "elements": "O O O O O O Si Si O Si Si O Si Si O O O Si O O O O O Si O Si O O O O O O Si O O Si Si Si O Si O O O O Si O O O Si O O Si Si Si O Si O O O Si O Si O O O Si O O O Si O O O Hf O Hf O O Hf O O O O O Hf Hf O O O O O O Hf O Hf O O O O Hf O O O O O O Hf Hf Hf Hf O O Hf O O O Hf Hf O O O Hf O O O Hf Hf Hf O Hf O O O Hf Hf O O Hf O O O O O Hf O O Y Y O O O Y O Y O W O O Y O W O O O O Y O", "tags": "01001011010111000000111110000110010111011001010100001110001000111111111121122112221212221211211211112221111212112222212221212222212112111211211111111111111111111111111", "positions_angstrom": [[6.141, 8.973, 7.627], [9.967, 3.34, 12.455], [9.391, 1.949, 9.387], [10.166, 5.298, 6.581], [0.782, 7.712, 10.202], [6.963, 2.756, 8.739], [8.339, 3.191, 9.458], [8.597, 0.747, 12.973], [1.742, 6.793, 5.809], [4.44, 8.68, 10.78], [8.683, 5.002, 7.187], [8.996, 0.591, 11.434], [8.423, 3.479, 12.42], [2.054, 6.792, 16.28], [5.403, 3.307, 6.781], [3.148, 7.397, 7.985], [1.824, 9.548, 8.31], [3.17, 6.574, 6.581], [3.683, 3.306, 8.759], [4.172, 9.455, 9.376], [5.875, 9.003, 11.494], [7.794, 2.208, 13.308], [9.265, 6.585, 11.672], [3.586, 3.22, 10.399], [4.379, 7.074, 10.535], [0.199, 6.823, 6.331], [8.494, 9.266, 6.903], [4.538, 7.1, 5.852], [6.724, 8.22, 5.331], [2.084, 0.992, 12.726], [2.876, 4.828, 13.779], [7.877, 6.436, 6.965], [0.592, 8.653, 8.897], [4.663, 4.371, 10.949], [10.077, 9.801, 9.38], [9.051, 0.43, 9.836], [0.242, 7.362, 11.703], [6.506, 8.89, 12.968], [7.638, 0.006, 9.141], [7.762, 6.238, 12.163], [5.565, 8.122, 17.132], [3.407, 5.007, 6.832], [8.854, 4.558, 8.76], [1.448, 6.419, 12.309], [5.357, 8.448, 6.27], [0.059, 8.654, 12.606], [4.016, 9.436, 6.612], [2.342, 2.551, 15.077], [8.147, 7.855, 6.121], [7.968, 3.675, 6.501], [6.979, 1.038, 6.794], [7.304, 10.127, 7.614], [3.504, 0.654, 12.044], [5.274, 5.713, 10.273], [4.658, 0.759, 13.222], [4.506, 4.257, 7.748], [0.11, 7.644, 7.733], [5.345, 5.358, 8.661], [7.566, 10.048, 13.194], [3.329, 9.028, 8.06], [9.567, 7.525, 5.353], [6.842, 2.643, 7.129], [7.823, 3.447, 10.947], [9.779, 0.631, 14.038], [3.364, 5.83, 16.179], [10.984, 3.702, 19.329], [4.022, 7.114, 13.423], [2.45, 8.046, 17.234], [6.744, 6.057, 10.916], [2.588, 6.414, 13.47], [3.383, 9.533, 11.722], [4.004, 1.673, 10.888], [11.004, 3.415, 24.376], [4.086, 8.941, 18.248], [7.508, 10.282, 20.776], [11.002, 10.106, 22.85], [5.752, 8.988, 22.563], [7.515, 5.254, 20.739], [5.692, 6.308, 20.277], [5.752, 6.266, 22.364], [5.753, 3.736, 22.554], [7.5, 3.416, 24.373], [11.042, 0.054, 20.696], [9.252, 8.991, 22.558], [5.833, 0.877, 20.272], [7.502, 4.854, 22.844], [11.004, 6.222, 24.316], [11.0, 0.972, 24.327], [10.475, 0.764, 18.23], [2.251, 8.986, 22.559], [0.606, 4.852, 20.536], [1.789, 2.69, 19.481], [2.251, 7.514, 23.947], [9.05, 5.442, 18.614], [3.796, 3.897, 15.417], [9.253, 3.741, 22.561], [9.143, 8.752, 19.333], [1.836, 7.306, 14.721], [8.832, 9.033, 16.78], [7.434, 9.096, 18.191], [5.76, 1.015, 22.366], [9.252, 6.268, 22.361], [3.999, 8.662, 24.378], [7.982, 0.542, 18.333], [3.958, 5.096, 20.798], [7.094, 7.49, 19.547], [7.179, 3.602, 15.47], [2.252, 2.267, 23.952], [9.122, 6.807, 20.058], [5.751, 7.515, 23.95], [9.573, 2.914, 19.662], [7.799, 4.851, 13.082], [11.004, 4.852, 22.844], [4.003, 6.219, 24.319], [2.256, 6.263, 22.361], [11.0, 8.663, 24.374], [4.002, 10.1, 22.849], [2.402, 0.865, 20.282], [7.501, 6.222, 24.318], [7.502, 8.664, 24.376], [9.253, 1.02, 22.366], [3.878, 3.847, 19.049], [2.254, 3.734, 22.557], [2.468, 5.222, 18.702], [4.003, 3.413, 24.374], [4.003, 4.852, 22.844], [9.251, 7.518, 23.946], [5.754, 2.268, 23.948], [4.005, 0.971, 24.319], [9.187, 0.843, 19.938], [2.248, 1.014, 22.369], [5.605, 10.137, 18.694], [7.022, 3.254, 17.32], [7.502, 10.106, 22.851], [7.652, 3.922, 19.092], [2.565, 10.382, 18.504], [7.154, 2.364, 20.174], [9.252, 2.268, 23.953], [10.87, 4.697, 14.766], [4.187, 2.133, 20.027], [7.506, 0.973, 24.326], [3.674, 3.072, 17.252], [5.691, 4.825, 18.922], [2.252, 6.391, 20.204], [5.582, 9.14, 14.304], [2.186, 3.503, 11.062], [5.281, 7.021, 15.22], [1.897, 1.56, 17.011], [4.062, 0.124, 16.13], [10.99, 3.78, 17.663], [0.634, 7.412, 19.782], [10.924, 9.052, 18.0], [0.874, 10.338, 16.036], [1.455, 3.217, 13.032], [5.687, 4.914, 15.234], [10.008, 4.746, 16.259], [7.114, 7.375, 13.19], [4.0, 10.219, 20.789], [1.108, 9.87, 13.929], [4.007, 7.518, 19.708], [5.306, 0.554, 14.968], [6.926, 0.558, 15.693], [0.57, 6.327, 16.792], [5.346, 2.449, 15.032], [9.224, 3.0, 15.911], [9.172, 0.667, 16.344], [8.363, 5.378, 15.865]]}, "run_times": ["melt and quench of 2 cells with the learned potential PET-MAD, 64 runs (167 atoms): 2,083 to 6,681 s each on 4 vCPUs (AMD EPYC, Intel Xeon).", "r²SCAN relaxation, 128 runs (167 atoms): 107 to 625 s each on 16 vCPUs (AMD EPYC, Intel Xeon).", "HSE06 single point, 4 runs (167 atoms): 434 to 575 s each on 16 vCPUs (AMD EPYC)."]}